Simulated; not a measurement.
{"material": "amorphous Zr₈₉Hf₁₁ oxide", "nominal_atomic_percent": {"Hf": 3.67, "O": 66.67, "Zr": 29.67}, "how_its_cells_were_made": "The learned potential PET-MAD-S 1.6 cooled 6 melts of about 100 atoms (starting temperature 3500 to 4000 K) at 76 to 88 K/ps, with its pressure corrected to DFT's, to 45% of their starting temperature, and then to 300 K in a few ps. VASP, in r²SCAN+rVV10 without spin, then relaxed each glass's atoms and volume at 0 K. Springs kept the hot anions from pairing. So fast a quench leaves more disorder than a real glass has, and the composition may really crystallise or unmix.", "cells": 6, "density": {"method": "The volume that VASP's r²SCAN+rVV10 gave after the learned potential's quench.", "known_error": "It was 4% from the measured density (root mean square) in 45 oxide glasses and dense films.", "g_per_cm3": 5.93}, "thermal_conductivity": {"method": "Calculated by the harmonic theory of Allen and Feldman, in r²SCAN+rVV10 without spin, by our plane-wave PAW DFT code. That relaxed each cell's atoms again at its volume, to 0.003 eV/Å, and found its force constants by perturbation theory, at 500 eV and Γ. They were interpolated to 4×4×4 wavevectors, with the long-ranged forces of the Born charges. A mode's diffusivity sums its couplings to the others by the heat flux, and we gave that sum's delta function a Gaussian's standard deviation of 1.1 meV, which is four spacings of the lower half of the modes. The modes have Bose–Einstein statistics, and the structure is frozen at every temperature. Anharmonicity, the long free paths of sound waves, any electrons' heat and a film's interfaces are left out.", "known_error": "It usually reads low, and it failed its check on films. For about 55 bulk oxide glasses at room temperature, it gave a median 0.8 of the measured value, and 0.65 to 1.1 for eight in ten. About a quarter of those were measured as diffusivities, which we multiplied by our own heat capacities. For 19 oxide and nitride films the median was 0.8 too, but that range was 0.5 to 1.6, and it predicted the changes between one laboratory's films no better than assuming none. In–Zn and In–Ga–Zn oxides read 0.45 to 0.75, and no oxide of Hf or Zr could be checked. Other temperatures are nearly unchecked, and the cold values can be much lower still, as Si₃N₄'s was at 100 K.", "numerical_tests": "In tests on three to fourteen oxide cells each, other k-points, a higher cutoff or HSE06 moved the value at 300 K by under 2%. Twice the atoms moved Al₂O₃'s by 2%, and SiO₂'s by −1 ± 8%. VASP's force constants, with our own sum, agreed within 3% in two cells.", "cautions": ["Some of these results are doubtful; see the notes after them."], "at_300_k_w_per_m_k": 1.03, "its_standard_error_over_the_cells": 0.02, "by_cell_at_300_k_w_per_m_k": {"1": 1.03, "2": 1.07, "3": 1.09, "4": 1.01, "5": 1.01, "6": 0.998}, "thermal_diffusivity_at_300_k_mm2_per_s": 0.407, "by_temperature_w_per_m_k": {"100 K": 0.492, "150 K": 0.704, "200 K": 0.856, "250 K": 0.961, "300 K": 1.03, "400 K": 1.12, "500 K": 1.17, "600 K": 1.2}, "notes_on_the_results": {"cautions": ["In cells 4 and 5, some interpolated modes away from Γ are imaginary, and are left out.", "In cell 4, halving or doubling the Gaussian changes the value at 100 K by 10%."]}}, "minimum_thermal_conductivity": {"method": "Cahill and Pohl's formula, for comparison, with the speeds of sound from Voigt's averages of VASP's r²SCAN+rVV10 elastic constants. For those a learned potential proposed how the ions follow a strain.", "known_error": "For about 75 oxides and nitrides, the value at 300 K was a median 1.0 times the measured one, and 0.7 to 1.6 for eight in ten. Such cells' Young's moduli average about a fifth under the measured ones, so the speeds are probably a tenth low.", "longitudinal_and_transverse_speeds_km_per_s": [5.72, 2.92], "at_300_k_w_per_m_k": 1.0, "at_high_temperature_w_per_m_k": 1.2}, "thermodynamics": {"method": "Our harmonic sums over the same r²SCAN+rVV10 modes of our DFT code, at constant volume.", "known_error": "They weren't checked against measurements. They leave out anharmonicity, expansion, the glass transition and the configurational entropy.", "heat_capacity_j_per_g_k": {"100 K": 0.165, "150 K": 0.261, "200 K": 0.335, "250 K": 0.389, "300 K": 0.428, "400 K": 0.477, "500 K": 0.505, "600 K": 0.521}, "vibrational_entropy_at_300_k_j_per_k_and_mole_of_atoms": 19.0, "zero_point_energy_mev_per_atom": 67.8}, "vibrations": {"method": "Our sums over the same harmonic r²SCAN+rVV10 modes and Allen–Feldman diffusivities of our DFT code, with the cells pooled. A participation ratio is 1 where all atoms share a mode's energy equally.", "known_error": "They weren't checked against measurements. In four cells of various glasses, VASP's wavenumbers agreed within about 5 cm⁻¹ (root mean square). So small a cell describes the lowest band poorly, and overstates a localised mode's participation ratio.", "columns": ["per cent of the modes", "their mean diffusivity in mm²/s", "per cent of the conductivity at 300 K", "their mean participation ratio at Γ", "per cent of the infrared intensity at Γ, by the Born charges of every cell"], "by_wavenumber_per_cm": {"0 to 50": [1.2, 1.129, 4.4, 0.16, 0.2], "50 to 100": [5.5, 0.629, 11.0, 0.25, 0.7], "100 to 150": [8.6, 0.511, 13.8, 0.3, 1.8], "150 to 200": [9.0, 0.484, 13.3, 0.38, 3.5], "200 to 250": [9.2, 0.432, 11.7, 0.43, 8.5], "250 to 300": [9.2, 0.38, 9.8, 0.44, 11.2], "300 to 350": [8.4, 0.336, 7.5, 0.44, 15.2], "350 to 400": [7.8, 0.331, 6.4, 0.41, 16.4], "400 to 450": [7.5, 0.336, 5.8, 0.39, 13.2], "450 to 500": [7.9, 0.325, 5.5, 0.37, 10.6], "500 to 550": [6.8, 0.292, 3.9, 0.34, 6.9], "550 to 600": [5.5, 0.27, 2.7, 0.31, 5.1], "600 to 650": [2.9, 0.215, 1.0, 0.28, 1.8], "650 to 700": [3.5, 0.296, 1.5, 0.32, 1.5], "700 to 750": [3.7, 0.275, 1.3, 0.25, 1.5], "750 to 800": [2.4, 0.175, 0.5, 0.16, 1.0], "800 to 850": [0.8, 0.086, 0.1, 0.07, 0.7], "850 to 900": [0.1, 0.053, 0.0, 0.03, 0.1]}}, "dielectric_response": {"method": "Perturbation theory in r²SCAN+rVV10 by our DFT code, on a shifted 2×2×2 mesh, with the ions' part from the harmonic modes at Γ. One soft mode can dominate that part in a cell, so these are medians over every cell.", "known_error": "These weren't themselves checked against measurements. In 356 oxide cells both constants were a median 2% above those of a method in VASP, whose static constant erred by about 25% against measured oxides. That one was 1.6 to 1.8 times too high for five of nine films with much La or Zr, and only 0.4 to 0.6 of the four highest measured constants, those of Nb₂O₅, SrTa₂O₆, LaLuO₃ and a bismuth borate.", "electronic_dielectric_constant": 4.69, "static_dielectric_constant": 23.9, "mean_born_charges_e": {"Hf": 5.12, "O": -2.6, "Zr": 5.2}}, "run_times": ["r²SCAN+rVV10 relaxation, perturbation theory with a field and Allen–Feldman sums in our DFT code, 6 runs (99 to 102 atoms): 593 to 696 s each on 16 vCPUs (AMD EPYC)."]}